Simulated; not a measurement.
{"formula": "CrFe4Co", "space_group": "P4/mmm", "property": "orbital make-up of the electronic states", "method": {"name": "r²SCAN, with Löwdin's projections of the states", "program": "our DFT code", "known_error": "In our tests on 61 crystals, our DFT code and VASP agreed within 0.05 eV on a centre and 1 point on a share nine times in ten, but another choice of orbitals often changes a share by 10 to 60% of itself, and typically moves a centre by 0.1 eV, or by 0.3 for an early metal's d and 0.7 for a metal's p."}, "notes": ["Our DFT code projects the states on free atoms' orbitals, made orthogonal by Löwdin's method, and our own script averages over energy, so counts and shares are approximate.", "A shell's centre is the mean energy of the middle 80% of its filled states, over all its element's atoms, and its marks are the means around their 10% and 90% points. Its count includes its share of the bonds, so a formally empty shell has one too.", "Energies are from the Fermi level, and states are counted down to −12 eV, or −17 for Cr 3d. A shell may have gaps between its marks, so its centre is a mean and needn't be a level. Weight in a distant band can pull a mark far out, and the centre too.", "Densities of states are of both spins, and are converged to about 5%, except beside narrow peaks and in dips. Those at the Fermi level are averaged over about 0.1 eV, so beside a steep edge they take in its tail.", "The rest of the states lies in shells that aren't named, such as most elements' outer s, or in no orbital, as between the atoms. Most metals' empty p shells aren't projected on, so their neighbours' counts and shares take in part of that weight.", "The remaining notes are on the crystal's structure and ground state.", "r²SCAN puts the magnetic metals Cr, Fe and Co too low in energy beside many of their compounds, so one that has been made can seem unstable, most of all where that element is among its competing phases.", "r²SCAN can give a metal moments that are too large, or that the real one lacks, and can choose the wrong order."], "values": {"filled_shells": {"Cr 3d": {"electrons_per_atom": 5.2, "centre_eV": -2.28, "lower_mark_eV": -4.4, "upper_mark_eV": -0.4}, "Fe 3d": {"electrons_per_atom": 6.7, "centre_eV": -2.98, "lower_mark_eV": -4.9, "upper_mark_eV": -1.2}, "Co 3d": {"electrons_per_atom": 7.8, "centre_eV": -2.82, "lower_mark_eV": -4.9, "upper_mark_eV": -1.4}}, "states_at_the_fermi_level_per_eV_per_atom": 0.67, "mean_states_per_eV_per_atom_in_ranges_from_the_fermi_level": {"−1.5 to 0 eV": 0.83, "−0.3 to 0 eV": 0.62, "0 to 0.3 eV": 0.59, "0 to 1.5 eV": 0.92}, "shares_at_the_fermi_level_percent": {"Fe 3d": 50, "Cr 3d": 33, "Co 3d": 6, "the rest": 11}, "states_at_the_fermi_level_per_eV_per_atom_of_its_element": {"Cr 3d": 1.34, "Fe 3d": 0.5, "Co 3d": 0.23}}, "structure": {"cell": {"a": 2.843, "c": 8.655}, "sites": [["Cr", "1a", 0, 0, 0], ["Fe", "2g", 0, 0, 0.3378], ["Fe", "2h", 0.5, 0.5, 0.1679], ["Co", "1d", 0.5, 0.5, 0.5]], "relaxed_in": "r²SCAN", "starting_structure": "a calculated one from the Alexandria database"}, "ground_state": {"method": "r²SCAN", "program": "our DFT code", "energy_above_hull_meV_per_atom": 114, "magnetic_order": "ferrimagnetic"}, "notes_on_the_results": {"notes": ["Within 1.5 eV of the Fermi level the density of states, per eV and atom and averaged over about 0.1 eV, is highest (1.61) at the upper end of that range. Within 1.5 eV of the Fermi level it is lowest (0.54) at −0.35 eV."]}, "run_times": {"this_property": ["Our DFT code, r²SCAN single point with density of states (6 atoms, 576 k-points, 4,232-point k-mesh for the density of states, spin-polarised): 27 s on 16 vCPUs (AMD EPYC)."]}}